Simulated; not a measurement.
{"formula": "MnNi2", "space_group": "I4_1/amd", "property": "plasma frequency and Fermi velocity", "method": {"name": "r²SCAN", "program": "The DFT code and BoltzTraP2 26.3.1", "known_error": "In our tests on 28 metals, its plasma frequencies missed the measured ones by 13% in the median and were mostly too high, most of all in the magnets Fe and FeSn, at 1.7 and 2.6 times the measured."}, "notes": ["BoltzTraP2 interpolated the bands from 1003 irreducible k-points. The sums over the Fermi surface are at 300 K, without spin–orbit coupling. The plasma frequency is Drude's, unscreened. All electrons are taken to have one mean free path λ, which isn't calculated. Correlations that make electrons heavier are left out.", "These are the figures of the magnetic order that is given, and can change much with that order.", "The remaining notes are on the crystal's structure and ground state.", "r²SCAN can give a metal moments that are too large, or that the real one lacks, and can choose the wrong order.", "r²SCAN's large moments on Mn made several metals' volumes over 5% too large in our tests."], "caution": "The crystal's structure or ground state is in some doubt; see the notes after the results.", "structure": {"origin_choice": 2, "cell": {"a": 3.547, "c": 21.95}, "sites": [["Mn", "8e", 0, 0.25, 0.2954], ["Ni", "8e", 0, 0.25, 0.125], ["Ni", "8e", 0, 0.25, 0.793]], "relaxed_in": "r²SCAN", "starting_structure": "a calculated one from the Alexandria database"}, "values": {"plasma_frequency_eV": 5.14, "rms_fermi_velocity_1e5_m_per_s": 4.81, "resistivity_times_mean_free_path_1e-16_ohm_m2": 10.3, "lowest_plasma_frequency_eV": 4.82, "highest_plasma_frequency_eV": 5.3, "resistivity_times_mean_free_path_along_best_axis_1e-16_ohm_m2": 8.96, "resistivity_times_mean_free_path_along_worst_axis_1e-16_ohm_m2": 14.5, "spin_polarisation_of_current_percent": 51}, "ground_state": {"method": "r²SCAN", "program": "dft", "energy_above_hull_meV_per_atom": 40, "magnetic_order": "ferromagnetic", "kind_of_order_is_decided_in_this_method": false}, "notes_on_the_results": {"notes": ["The plasma frequency is 5.30 eV in the ab plane and 4.82 along c, with a root mean square of 5.14.", "The resistivity times λ is 8.96 × 10⁻¹⁶ Ω m² in the ab plane and 14.5 along c, with a harmonic mean of 10.3.", "The mean plasma frequency is 4.47 eV for the majority spin and 2.55 eV for the minority spin, which add in squares. In these sums the two spins have 0.16 and 0.34 states per eV and atom, with root-mean-square velocities of 7.33 and 2.91 × 10⁵ m/s. With one relaxation time, the current's spin polarisation is 51%, in favour of the majority spin.", "The remaining notes are on the crystal's structure and ground state.", "The magnetic order is undecided, since the lowest states are too close to rank with confidence."]}, "run_times": {"this_property": ["r²SCAN single point with band energies, 11 runs (12 atoms, 675 k-points, spin-polarised): from 19 s (bands at 72 k-points) to 38 s (bands at 251 k-points) on 16 vCPUs (AMD EPYC), summing to 5.3 min.", "BoltzTraP2, band interpolation and Boltzmann transport, 4 runs (12 atoms, 23 bands): from 23 s (72 irreducible k-points) to 37 s (1,003 irreducible k-points) on 4 vCPUs (AMD EPYC), summing to 1.9 min.", "Together these used 92 vCPU-minutes."]}}